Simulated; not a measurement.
{"formula": "LuTa3O9", "space_group": "P2_1/m", "property": "phonon spectrum", "method": {"name": "harmonic phonons by finite displacements in r²SCAN", "program": "Our DFT code for the forces and phonopy 4.13 for the interpolation, with our own scripts for the force constants and sums", "known_error": "In our tests of r²SCAN, 11 of 136 crystals with a measured structure had an imaginary mode, and in 7 crystals whose lowest mode was at 20i to 73i cm⁻¹, VASP's lay within 9 cm⁻¹ of it."}, "notes": ["The force constants are from frozen waves at 12 distinct wavevectors, on a superlattice that is at least 14 Å across.", "The LO–TO splitting is from Born charges and ε∞ found by perturbation theory in our DFT code with r²SCAN.", "The zone's boundary is listed only where a wave doubles the cell.", "The dispersion's lines are in the reciprocal axes of the conventional cell, and run from Γ up to the wave that doubles the primitive cell. A point with * is interpolated, which is least sure for the lowest branches, and can make a real mode imaginary. At ζ = 0 the longitudinal modes have their shift for that direction.", "A negative frequency is an imaginary one.", "Wavevectors q are in the reciprocal axes of the conventional cell.", "The values leave out spin–orbit coupling.", "The remaining notes are on the crystal's structure and ground state.", "In a wide-gap oxide of Ti, V, Nb, Ta, Mo or W, the gap in r²SCAN is typically 0 to 15% below the measured edge of absorption, by our tests."], "caution": "Some of these results are doubtful; see the notes after them.", "values": {"has_imaginary_modes": true, "most_imaginary_frequency_cm-1": -28, "most_imaginary_at": "q = (1/2, 0, 1/2)", "highest_frequency_cm-1": 961, "optical_frequencies_at_gamma_cm-1": [-27, 63, 74, 87, 92, 106, 110, 118, 121, 130, 131, 147, 149, 151, 160, 162, 170, 187, 196, 199, 204, 211, 219, 232, 234, 251, 266, 278, 292, 293, 293, 302, 315, 316, 328, 330, 338, 352, 362, 365, 375, 376, 377, 391, 395, 406, 409, 412, 429, 439, 447, 452, 461, 471, 480, 490, 490, 493, 511, 551, 575, 586, 595, 611, 617, 634, 651, 664, 680, 705, 825, 863, 866, 939, 960], "frequencies_at_zone_boundary_cm-1": {"q = (1/2, 0, 1/2)": [-28, 62, 65, 70, 74, 75, 78, 83, 92, 104, 116, 124, 124, 136, 142, 150, 156, 160, 184, 191, 193, 197, 207, 210, 212, 223, 236, 252, 257, 265, 276, 282, 291, 292, 305, 314, 318, 321, 342, 346, 349, 362, 363, 368, 374, 384, 389, 391, 405, 412, 419, 424, 437, 462, 464, 470, 474, 482, 499, 507, 521, 526, 538, 587, 590, 600, 613, 615, 621, 657, 682, 702, 782, 820, 864, 866, 948, 960], "q = (0, 0, 1/2)": [-25, 40, 65, 67, 70, 76, 87, 89, 92, 107, 118, 123, 128, 129, 129, 156, 158, 163, 168, 168, 168, 195, 201, 221, 224, 235, 241, 242, 260, 278, 279, 283, 300, 300, 312, 320, 326, 334, 344, 353, 357, 360, 366, 367, 376, 386, 387, 398, 405, 413, 432, 436, 439, 445, 466, 474, 485, 486, 492, 496, 509, 539, 542, 583, 589, 609, 612, 621, 643, 660, 685, 699, 702, 849, 885, 913, 939, 958], "q = (1/2, 0, 0)": [-25, 66, 69, 70, 74, 86, 87, 93, 94, 95, 109, 111, 116, 122, 141, 149, 165, 168, 181, 193, 197, 205, 206, 210, 213, 220, 231, 240, 267, 276, 276, 282, 286, 289, 306, 311, 316, 316, 337, 353, 361, 370, 378, 381, 382, 385, 391, 394, 402, 412, 420, 432, 449, 450, 461, 469, 476, 478, 493, 512, 524, 531, 535, 577, 590, 592, 598, 622, 628, 649, 687, 699, 782, 841, 858, 877, 944, 958], "q = (0, 1/2, 0)": [48, 48, 57, 57, 94, 94, 104, 104, 122, 122, 143, 143, 146, 146, 154, 154, 161, 161, 176, 176, 184, 184, 197, 197, 219, 219, 240, 240, 260, 260, 277, 277, 301, 301, 309, 309, 312, 312, 341, 341, 360, 360, 382, 382, 394, 394, 397, 397, 411, 411, 434, 434, 442, 442, 453, 453, 474, 474, 492, 492, 545, 545, 590, 590, 603, 603, 626, 626, 663, 663, 675, 675, 841, 841, 852, 852, 948, 948], "q = (0, 1/2, 1/2)": [68, 68, 81, 81, 85, 85, 99, 99, 124, 124, 139, 139, 144, 144, 158, 158, 162, 162, 171, 171, 176, 176, 200, 200, 232, 232, 239, 239, 260, 260, 280, 280, 306, 306, 315, 315, 330, 330, 338, 338, 352, 352, 375, 375, 382, 382, 398, 398, 421, 421, 430, 430, 446, 446, 468, 468, 475, 475, 494, 494, 544, 544, 583, 583, 597, 597, 628, 628, 667, 667, 676, 676, 806, 806, 888, 888, 946, 946], "q = (1/2, 1/2, 1/2)": [68, 68, 75, 75, 89, 89, 96, 96, 117, 117, 137, 137, 144, 144, 156, 156, 168, 168, 174, 174, 189, 189, 206, 206, 213, 213, 259, 259, 271, 271, 284, 284, 295, 295, 296, 296, 330, 330, 338, 338, 353, 353, 376, 376, 386, 386, 404, 404, 416, 416, 418, 418, 433, 433, 465, 465, 477, 477, 496, 496, 547, 547, 594, 594, 604, 604, 612, 612, 652, 652, 674, 674, 831, 831, 843, 843, 952, 952], "q = (1/2, 1/2, 0)": [71, 71, 86, 86, 89, 89, 98, 98, 114, 114, 122, 122, 145, 145, 154, 154, 171, 171, 175, 175, 183, 183, 206, 206, 216, 216, 257, 257, 265, 265, 279, 279, 300, 300, 315, 315, 326, 326, 341, 341, 355, 355, 374, 374, 403, 403, 407, 407, 414, 414, 420, 420, 440, 440, 450, 450, 481, 481, 497, 497, 554, 554, 580, 580, 608, 608, 612, 612, 646, 646, 677, 677, 823, 823, 862, 862, 948, 948]}, "dispersion_cm-1": {"(ζ, 0, 0)": {"ζ = 0": [-27, 0, 0, 0, 63, 74, 87, 92, 106, 110, 118, 121, 130, 133, 147, 149, 153, 160, 166, 187, 196, 199, 204, 209, 211, 220, 232, 234, 253, 266, 278, 292, 293, 296, 302, 316, 321, 330, 338, 338, 362, 365, 374, 375, 376, 391, 395, 402, 408, 412, 429, 439, 447, 447, 461, 467, 471, 483, 490, 490, 511, 521, 551, 586, 586, 595, 611, 617, 651, 664, 680, 705, 738, 863, 866, 895, 939, 960], "ζ = 1/4": [-25, 43, 55, 68, 73, 78, 82, 88, 96, 101, 113, 120, 120, 126, 130, 154, 162, 166, 177, 191, 199, 201, 203, 206, 216, 218, 227, 254, 257, 267, 274, 287, 291, 300, 303, 305, 319, 320, 341, 353, 359, 367, 373, 379, 383, 390, 395, 398, 403, 415, 422, 430, 444, 449, 463, 472, 472, 482, 490, 500, 511, 529, 548, 583, 591, 594, 601, 624, 630, 658, 684, 702, 759, 858, 870, 875, 943, 958], "ζ = 1/2": [-25, 66, 69, 70, 74, 86, 87, 93, 94, 95, 109, 111, 116, 122, 141, 149, 165, 168, 181, 193, 197, 205, 206, 210, 213, 220, 231, 240, 267, 276, 276, 282, 286, 289, 306, 311, 316, 316, 337, 353, 361, 370, 378, 381, 382, 385, 391, 394, 402, 412, 420, 432, 449, 450, 461, 469, 476, 478, 493, 512, 524, 531, 535, 577, 590, 592, 598, 622, 628, 649, 687, 699, 782, 841, 858, 877, 944, 958]}, "(0, ζ, 0)": {"ζ = 0": [0, 0, 0, 33, 63, 74, 87, 92, 107, 110, 118, 121, 131, 147, 149, 151, 160, 162, 170, 182, 187, 199, 204, 211, 211, 219, 232, 251, 266, 278, 291, 292, 293, 293, 302, 315, 316, 328, 338, 352, 362, 365, 375, 376, 377, 388, 395, 403, 406, 409, 412, 429, 439, 447, 452, 471, 480, 488, 490, 493, 511, 533, 551, 575, 591, 611, 617, 634, 651, 664, 680, 705, 820, 825, 863, 868, 939, 960], "ζ = 1/4*": [27, 30, 58, 70, 77, 91, 92, 97, 110, 114, 123, 126, 133, 149, 149, 152, 161, 162, 170, 180, 191, 198, 198, 206, 216, 219, 235, 240, 264, 267, 280, 286, 296, 301, 304, 314, 316, 324, 341, 349, 357, 363, 373, 380, 382, 393, 396, 403, 407, 418, 422, 424, 434, 446, 455, 462, 475, 485, 491, 498, 518, 559, 565, 570, 593, 614, 615, 644, 644, 662, 677, 696, 828, 831, 859, 863, 940, 957], "ζ = 1/2": [48, 48, 57, 57, 94, 94, 104, 104, 122, 122, 143, 143, 146, 146, 154, 154, 161, 161, 176, 176, 184, 184, 197, 197, 219, 219, 240, 240, 260, 260, 277, 277, 301, 301, 309, 309, 312, 312, 341, 341, 360, 360, 382, 382, 394, 394, 397, 397, 411, 411, 434, 434, 442, 442, 453, 453, 474, 474, 492, 492, 545, 545, 590, 590, 603, 603, 626, 626, 663, 663, 675, 675, 841, 841, 852, 852, 948, 948]}, "(0, 0, ζ)": {"ζ = 0": [-27, 0, 0, 0, 63, 74, 87, 92, 106, 110, 118, 121, 130, 133, 147, 149, 159, 160, 163, 181, 187, 196, 199, 211, 214, 232, 234, 242, 266, 278, 291, 292, 293, 298, 302, 316, 328, 330, 331, 338, 362, 365, 366, 375, 376, 381, 391, 395, 408, 412, 429, 435, 439, 447, 461, 471, 478, 489, 490, 490, 511, 537, 551, 586, 595, 604, 611, 617, 651, 664, 680, 695, 705, 863, 866, 913, 939, 960], "ζ = 1/4*": [-26, 26, 38, 55, 72, 77, 78, 92, 97, 106, 118, 120, 130, 131, 144, 150, 155, 166, 167, 176, 179, 190, 206, 216, 219, 234, 236, 242, 265, 277, 278, 287, 295, 301, 312, 318, 324, 337, 338, 340, 358, 364, 368, 371, 374, 385, 390, 400, 404, 412, 432, 434, 438, 444, 467, 469, 481, 488, 490, 493, 510, 538, 547, 585, 591, 606, 612, 619, 647, 662, 682, 697, 704, 853, 878, 913, 939, 959], "ζ = 1/2": [-25, 40, 65, 67, 70, 76, 87, 89, 92, 107, 118, 123, 128, 129, 129, 156, 158, 163, 168, 168, 168, 195, 201, 221, 224, 235, 241, 242, 260, 278, 279, 283, 300, 300, 312, 320, 326, 334, 344, 353, 357, 360, 366, 367, 376, 386, 387, 398, 405, 413, 432, 436, 439, 445, 466, 474, 485, 486, 492, 496, 509, 539, 542, 583, 589, 609, 612, 621, 643, 660, 685, 699, 702, 849, 885, 913, 939, 958]}}, "density_of_states": {"bin_width_cm-1": 50, "percent_of_modes": [1, 9, 9, 9, 7, 8, 8, 10, 8, 7, 3, 5, 4, 4, 0, 1, 2, 3, 1, 1], "percent_imaginary": 0.2}, "mean_frequency_cm-1": null, "zero_point_energy_meV_per_atom": null, "vibrational_entropy_J_per_K_mol_atoms": null, "isochoric_heat_capacity_J_per_K_mol_atoms": null}, "structure": {"cell": {"a": 5.192, "b": 7.406, "c": 8.219, "beta": 92.52}, "sites": [["Lu", "2e", 0.0325, 0.25, 0.4344], ["Ta", "2a", 0, 0, 0], ["Ta", "4f", 0.4715, 0.0079, 0.6968], ["O", "2e", 0.1049, 0.25, 0.9771], ["O", "2e", 0.3269, 0.25, 0.651], ["O", "2e", 0.4158, 0.25, 0.313], ["O", "4f", 0.1443, 0.5673, 0.7829], ["O", "4f", 0.2557, 0.5461, 0.4669], ["O", "4f", 0.3292, 0.5588, 0.1187]], "relaxed_in": "r²SCAN", "starting_structure": "a calculated one from the Materials Project"}, "ground_state": {"method": "r²SCAN", "program": "our DFT code", "energy_above_hull_meV_per_atom": 5, "magnetic_order": "none"}, "notes_on_the_results": {"notes": ["There are imaginary modes at 6 of the 12 wavevectors that were calculated. The lowest calculated mode is 28i cm⁻¹ at q = (1/2, 0, 1/2). It has 99% of its kinetic energy on Ta, and moves the atoms mostly along b. Ta moves furthest. So the crystal would distort at 0 K, unless zero-point motion prevents it. Heat can make such a structure stable, which harmonic phonons can't show.", "The optical frequencies at Γ are without the shift of the longitudinal modes, which takes none above the highest.", "The sums over the modes don't count as values, since they need every mode to be real. With every imaginary mode, which is 0.2% of all, taken as a real one of the same size, the sums over the zone give a mean frequency of 368 cm⁻¹, a zero-point energy of 68.5 meV per atom, and at 298 K an entropy of 19.8 and a heat capacity of 18.8 J/(K·mol of atoms).", "The remaining notes are on the crystal's structure and ground state.", "Learned potentials relaxed some other structures of this formula and put them higher, and DFT didn't calculate them, so one may still be lower."]}, "run_times": {"this_property": ["Our DFT code, r²SCAN single point, 47 runs (26 atoms, 32 k-points): 33 to 79 s each on 4 vCPUs, summing to 40 min.", "Our DFT code, r²SCAN single point, 149 runs (52 atoms, 16 k-points): 17 to 42 s each on 16 vCPUs, summing to 60 min.", "Our DFT code, r²SCAN single point, 84 runs (104 atoms): from 25 s (2×2×2 k-mesh) to 63 s (8 k-points) on 16 vCPUs, summing to 50 min.", "Our DFT code, r²SCAN DFPT permittivity and Born charges with their ground state (26 atoms, 36 k-points, further k-points of its own for the field's response): 37 s on 16 vCPUs (AMD EPYC).", "phonopy, phonon spectrum and thermal properties from given force constants (26 atoms): 10 s on 4 vCPUs (AMD EPYC).", "phonopy, phonon density of states from given force constants (26 atoms): 4 s on 4 vCPUs (AMD EPYC).", "phonopy, phonon dispersion from given force constants (26 atoms): 2 s on 4 vCPUs (AMD EPYC).", "Together these used 32 vCPU-hours."]}}